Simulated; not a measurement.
{"formula": "V2Ir2Pd", "space_group": "P4/mbm", "property": "Bader charges", "method": {"name": "r²SCAN, with Bader's analysis of the density", "program": "our DFT code", "known_error": "In our tests on over 100 crystals, our DFT code's and VASP's mean charges of an element differed by 0.01 e in the median, and by about 0.3 e at most, in perchlorates, where our DFT code's match a calculation with all the electrons."}, "notes": ["A Bader charge is not an oxidation state: in a salt it's usually smaller, and in an alloy it also counts how the atoms share the space.", "Our own script averages the atoms' charges, and gives any maximum of the density on a bond between two like atoms of a non-metal or metalloid to those atoms.", "Electrons between the atoms, as in an electride, count as an atom's unless the density has a maximum there.", "The values leave out spin–orbit coupling."], "structure": {"cell": {"a": 7.21, "c": 2.785}, "sites": [["V", "4g", 0.1628, 0.6628, 0], ["Ir", "4h", 0.3643, 0.8643, 0.5], ["Pd", "2b", 0, 0, 0.5]], "relaxed_in": "r²SCAN", "starting_structure": "a calculated one from the Alexandria database"}, "values": {"mean_charges_e": {"V": 1.29, "Ir": -1.16, "Pd": -0.27}, "mean_basin_volumes_Å3": {"V": 9.1, "Ir": 18.6, "Pd": 17.1}}, "ground_state": {"method": "r²SCAN", "program": "our DFT code", "energy_above_hull_meV_per_atom": 100, "magnetic_order": "none"}, "run_times": {"this_property": ["Our DFT code, r²SCAN single point with Bader charges (10 atoms, 600 k-points): 43 s on 4 vCPUs (Intel Xeon)."]}}